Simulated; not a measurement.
{"formula": "BaAg2SiF8", "space_group": "P2/m", "property": "refractive index and optical absorption", "method": {"name": "r²SCAN by independent particles, moved to HSE06's gap, without excitons, local fields, phonons or spin–orbit coupling", "program": "dft", "known_error": "In our tests on 54 crystals with direct gaps over 1.2 eV, it missed the refractive index measured below the gap by 3% on average, while Abbe numbers were about a quarter too high, and absorption near the edge was often only half the measured."}, "notes": ["The onsets rest on HSE06's gap, which is too narrow in such halides, and leave out excitons, which lower a real edge and so take back part of that error. In our tests on five, that gap lay from 1.5 eV under the measured edge of absorption to 0.3 above it.", "The remaining notes are on the crystal's structure and ground state.", "r²SCAN puts Cu's and Ag's filled d levels too high, so such a compound's gap is typically 1 to 2 eV too narrow, and can close."], "values": {"refractive_index_at_long_wavelengths": 1.53, "electronic_permittivity": 2.34, "refractive_index_at_589_nm": 1.54, "refractive_index_at_589_nm_by_polarisation": {"at 24° from c": 1.53, "along b": 1.54, "at 33° from a": 1.55}, "birefringence_at_long_wavelengths": 0.023, "birefringence_at_589_nm": 0.024, "abbe_number": 72, "onset_of_direct_absorption_at_1_per_μm_eV": 5.83, "onset_above_band_gap_eV": 1.62, "onset_of_direct_absorption_at_10_per_μm_eV": 7.7, "direct_absorption_at_589_nm_per_μm": 0, "efficiency_of_an_ideal_solar_cell_0.5_μm_thick_by_direct_absorption_percent": 0.0}, "structure": {"cell": {"a": 4.497, "b": 7.4, "c": 5.421, "beta": 98.99}, "sites": [["Ag", "2i", 0, 0.2618, 0], ["Ba", "1g", 0.5, 0, 0.5], ["Si", "1h", 0.5, 0.5, 0.5], ["F", "2m", 0.0488, 0, 0.7603], ["F", "2n", 0.1703, 0.5, 0.302], ["F", "4o", 0.375, 0.3348, 0.677]], "relaxed_in": "r²SCAN", "starting_structure": "a calculated one from the Alexandria database"}, "ground_state": {"method": "r²SCAN", "program": "dft", "energy_above_hull_meV_per_atom": 95, "magnetic_order": "none"}, "notes_on_the_results": {"notes": ["Every transition is moved up by 1.51 eV, which makes the least direct gap 4.21 eV, as in HSE06. That is also its band gap.", "The transition across r²SCAN's least direct gap, at Γ, is forbidden or nearly so: its Kane energy 2|p|²/m is under 0.01 eV. No transition at that point up to 3.0 eV higher has a mean Kane energy of 1 eV.", "Direct absorption that is under 1 per μm, but can still matter in a thick piece, begins at the least direct gap of 4.21 eV.", "Some polarisation reaches 1 per μm at 5.52 eV, and at 6.22 eV all of them do, a spread of 0.70 eV. The first polarisation lies at 6° from c and the last along b, 90° apart.", "Up to 11 eV, the mean ε₂, smoothed by 0.1 eV, has a peak of 1.5 at 9.2 eV."]}, "run_times": {"this_property": ["HSE06 single point with band energies (12 atoms, 60 k-points, bands at 6 k-points): 14 s on 16 vCPUs (AMD EPYC).", "r²SCAN single point with independent-particle optics, 2 runs (12 atoms, 90 k-points): 18 s (1 k-point for the optics, 25 empty bands) and 3.8 min (43 empty bands, k·p interpolation between the k-points) on 4 vCPUs (AMD EPYC).", "Together these used 20 vCPU-minutes."]}}